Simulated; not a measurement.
{"property": "XPS core-level shifts at a defect", "host": "crystalline InGaZnO₄, with Ga and Zn ordered in rows", "formula": "InGaZnO4", "space_group": "P2/m", "defect": "W on a site of Ga", "symbol": "W_Ga(+3)", "charge": 3, "series": ["Core-level shifts of the host's atoms around a guest on a site of Ga in crystalline InGaZnO₄, with Ga and Zn ordered in rows"], "method": "Every value is calculated by DFT, and not measured, in the plane-wave PAW program VASP 6.6.1. The cell has 168 sites, on a lattice from r²SCAN in our DFT code, with one mean-value k-point, a cutoff of 410 eV, a finer grid for the density than usual and the PAW files Ga_d_GW, In_d, O, W_sv and Zn. The start is the lowest state of this charge in an earlier search of many sites, shapes and spins, in r²SCAN and HSE06. Its relaxation is in the meta-GGA r²SCAN, as a closed shell. That state's bonds, charges and core levels are used to choose at most three atoms, within 5.5 Å of the defect. On that structure, r²SCAN, the screened hybrid HSE06 and the GGA PBEsol give each one's binding energy as the difference of two total energies (ΔSCF), without and with a whole core hole. Its electron leaves the cell, the valence electrons relax, and the atoms and the other core electrons are held. The hole has no spin, and there is no spin–orbit coupling. Such an energy holds a constant of the PAW file, so only its shift is given, from a reference in the same supercell. Our own code aligns each cell with the perfect one by its far atoms' core levels, and takes out the potential of a charged defect's images, as Kumagai and Oba's point charges (Phys. Rev. B 89, 195205) in the crystal's calculated static permittivity. Bader charges are from critic2, with the smooth valence density summed in the whole density's basins, so they can differ from all-electron ones. The warm-ups start from neutral atoms' density, which in a charged cell draws a harmless warning from VASP's mixer (BRMIX).", "definitions": "A positive shift is to a higher binding energy. It's that between two peaks of one sample, with one Fermi level, in the limit of few defects. A defect that moves the Fermi level also moves all the peaks together, which isn't counted. A charged defect's own potential is counted, with no screening by free carriers or by a nearby defect of the other sign. The initial-state part is from the Kohn–Sham core level in the ground state, and the screening part is the rest, which is negative where the electrons screen the hole better than at the reference. The final state is the one that an SCF with a closed shell reached, and there are no satellites, widths or intensities. Few atoms lie beside a dilute defect, so a shift doesn't show that its peak could be seen. A small v is a vacancy.", "lab_check": "This method missed its lab check, whose mark was a mean miss of 25%. On 36 shifts of a host's atom with one or two known bonds changed, r²SCAN's mean miss was 0.63 eV, or 56% of the measured shifts' mean size (59% in HSE06 and 52% in PBEsol). Of the 34 that were measured at 0.3 eV or more, it gave 33 the right sign and 1 almost no shift, but it gave the smaller shift of Si–H in silicon the wrong sign. All are lines of O, C, Si, Ge or As, so no metal's line was checked, and none was measured at a lone defect in a bulk crystal. They are of the same bond at a surface, at an interface or in a film, where its strain, screening and charge differ. Our shift was too large in 13 of the 14 where our defect was charged (mostly O–H), and too small in 15 of the 22 where it was neutral. On 6 shifts between two forms of a guest, mostly in heavily doped or implanted samples, r²SCAN's mean miss was 2.55 eV (89%), with every sign right. Most of that miss is from two shifts in SiO₂ between forms of opposite charge, which it made about 2.5 times too large.", "known_error": "In our tests in r²SCAN, a cell about twice as large moved 35 shifts at 16 charged defects by a mean 0.02 eV (1.5% of their mean size) and at most 0.08, and 12 shifts at 6 neutral ones by a mean 0.04 eV (6%) and at most 0.15, at a deep defect in silicon. A cutoff of 600 eV with harder PAW files for the light elements moved 20 shifts by a mean 0.01 eV (0.7%). Like atoms' core levels in the perfect cells differ by up to 0.04 eV, and mostly by under 0.01, so a shift of under 0.1 eV means little. Searching 47 defects again, with three times the random moves, found a state that was over 0.1 eV lower at 5 of their 154 stable charges (3%), all in oxides.", "notes": ["W's own line isn't given, as this defect is the reference for W's other forms in this crystal."], "lines": [{"line": "O 1s", "atom": "O2", "which": "the O whose bonds the defect changes most, or one of several such, which is on or near a site of its own, 1.8 Å from the nearest part of the defect", "neighbours_in_r²SCAN": "1 W at 1.79 Å and 2 Zn at 2.11 Å", "Bader_charge_in_r²SCAN_e": -1.1, "against": "the line of O on the same kind of site in the perfect crystal", "shift_eV": {"r²SCAN": 2.46, "HSE06": 2.6, "PBEsol": 2.28}, "shift_from_the_mean_line_of_all_its_sites_eV": {"r²SCAN": 2.53, "HSE06": 2.66, "PBEsol": 2.37}, "agreement_between_methods": "The three methods agree on the sign. They span 0.32 eV, or 13% of their mean size.", "parts_in_r²SCAN_eV": {"initial_state": 2.77, "screening": -0.31}, "alignment_and_images_included_in_r²SCAN_eV": 0.87, "reference_sites_in_r²SCAN": [{"is_this_atom's": true, "share": 0.25, "neighbours": "2 Ga at 1.88 to 2.15 Å and 2 Zn at 1.97 to 1.98 Å", "Bader_charge_e": -1.3, "shift_from_the_mean_eV": 0.07}, {"share": 0.25, "neighbours": "2 Ga at 1.89 to 1.90 Å and 2 Zn at 1.99 to 2.34 Å", "Bader_charge_e": -1.3, "shift_from_the_mean_eV": 0.27}, {"share": 0.25, "neighbours": "1 Zn at 1.98 Å and 3 In at 2.15 to 2.17 Å", "Bader_charge_e": -1.28, "shift_from_the_mean_eV": -0.24}, {"share": 0.25, "neighbours": "1 Ga at 1.94 Å and 3 In at 2.21 to 2.23 Å", "Bader_charge_e": -1.3, "shift_from_the_mean_eV": -0.1}]}, {"line": "Zn 2p", "atom": "Zn8", "which": "of the Zn at and around the defect, the one with the largest initial-state shift, which is on or near a site of its own, 3.4 Å from the nearest part of the defect", "neighbours_in_r²SCAN": "4 O at 1.91 to 2.10 Å", "Bader_charge_in_r²SCAN_e": 1.32, "against": "the line of Zn in the perfect crystal", "shift_eV": {"r²SCAN": 1.28, "HSE06": 1.32, "PBEsol": 1.22}, "agreement_between_methods": "The three methods agree on the sign. They span 0.10 eV, or 8% of their mean size.", "parts_in_r²SCAN_eV": {"initial_state": 1.36, "screening": -0.08}, "alignment_and_images_included_in_r²SCAN_eV": 0.85, "reference_sites_in_r²SCAN": [{"neighbours": "5 O at 1.97 to 2.34 Å", "Bader_charge_e": 1.33}]}, {"line": "Ga 2p", "atom": "Ga7", "which": "of the Ga at and around the defect, the one with the largest initial-state shift, which is on or near a site of its own, 3.3 Å from the nearest part of the defect", "neighbours_in_r²SCAN": "4 O at 1.83 to 1.93 Å", "Bader_charge_in_r²SCAN_e": 1.9, "against": "the line of Ga in the perfect crystal", "shift_eV": {"r²SCAN": 1.27, "HSE06": 1.31, "PBEsol": 1.22}, "agreement_between_methods": "The three methods agree on the sign. They span 0.09 eV, or 7% of their mean size.", "parts_in_r²SCAN_eV": {"initial_state": 1.31, "screening": -0.04}, "alignment_and_images_included_in_r²SCAN_eV": 0.85, "reference_sites_in_r²SCAN": [{"neighbours": "5 O at 1.88 to 2.15 Å", "Bader_charge_e": 1.93}]}], "structure_in_r²SCAN": {"shape": "One W lies on a 5-fold site of Ga, with 5 O at 1.79 to 2.10 Å.", "largest_force_eV_per_Å": 0.03, "nearest_and_most_shifted_atoms": {"columns": "atom, x, y and z (Å from the defect's middle), Bader charge (e), and initial-state shift (eV; Ga 2p, In 3d, O 1s and Zn 2p) from its own site in the perfect crystal, or for one of the defect's own atoms from its reference", "rows": ["W1 0.000 0.000 0.000 +2.94 –", "O2 1.547 0.902 -0.092 -1.10 +2.77", "O3 -1.558 0.943 -0.182 -1.14 +2.62", "O4 0.036 -1.823 -0.174 -1.14 +2.61", "O5 -0.053 -0.030 1.848 -1.17 +2.29", "O6 0.067 0.037 -2.102 -1.29 +1.95", "Ga7 1.644 0.950 -2.727 +1.90 +1.31", "Zn8 -1.720 0.943 -2.731 +1.32 +1.36", "Zn9 -0.038 -1.962 -2.732 +1.32 +1.35", "Ga10 -1.667 2.973 -0.041 +1.93 +1.21", "Ga11 1.738 -2.933 -0.028 +1.93 +1.21", "Zn12 3.426 -0.034 0.076 +1.35 +1.27", "Zn13 1.681 2.997 0.072 +1.35 +1.26", "Zn14 -3.439 -0.067 0.035 +1.33 +1.20", "Zn15 -1.766 -2.962 0.045 +1.33 +1.21", "In16 -1.724 0.980 3.145 +1.95 +0.99"]}, "primitive_cell_Å": ["6.6346 0.0248 0.0275", "-1.6479 2.8543 0.0000", "1.6985 0.9806 8.6074"], "supercell_matrix": [[-2, -3, 1], [0, 3, -1], [-1, -3, -1]], "nearest_image_Å": 13.2}, "run_times": ["r²SCAN relaxation in VASP, with core levels and a triplet's single point (168 atoms): 2,508 s on 16 vCPUs (Intel Xeon).", "r²SCAN relaxation of the perfect cell in VASP, with core levels (168 atoms): 1,183 s on 16 vCPUs (AMD EPYC).", "r²SCAN single point in VASP, and its Bader charges in critic2, 2 runs (168 atoms): 670 to 760 s each on 16 vCPUs (AMD EPYC).", "r²SCAN single points without a core hole and with each, in VASP, from a semilocal warm-up, 4 runs (168 atoms): 829 to 2,942 s each on 16 vCPUs (AMD EPYC, Intel Xeon).", "HSE06 single point without a core hole, in VASP, from a semilocal warm-up, 2 runs (168 atoms): 2,840 to 3,777 s each on 16 vCPUs (AMD EPYC).", "HSE06 single point with a core hole, in VASP, from a semilocal warm-up, 9 runs (168 atoms): 2,747 to 3,630 s each on 16 vCPUs (AMD EPYC, Intel Xeon).", "PBEsol single points without a core hole and with each, in VASP, from a semilocal warm-up, 4 runs (168 atoms): 487 to 3,202 s each on 16 vCPUs (AMD EPYC).", "PBEsol single point without a core hole, in VASP, from a semilocal warm-up (168 atoms): 293 s on 16 vCPUs (AMD EPYC)."]}